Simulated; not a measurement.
{"material": "amorphous Hf₀.₉Si₀.₁O₂ on Ge", "family": "amorphous insulators on silicon, germanium and other cubic channels", "design": {"channel": "Ge", "host": "Hf", "guest": "Si", "share": 0.1, "nitrogen": 0}, "what": "one cell of amorphous Hf₀.₉Si₀.₁O₂", "formula": "Hf30O66Si3", "method": "Quenched from the melt with the learned potential PET-MAD, which also gave the vibrations, and relaxed with its cell in r²SCAN (our DFT code). The gap with vibrations is from one snapshot, so its difference from the gap at rest is noisy. A gap is at Γ. It passes over one filled level for every 20 anions, and up to as many empty ones that are spread over fewer than ten atoms. The optical permittivity is from r²SCAN in VASP.", "check_against_measurements": {"summary": "This method failed its check, against internal photoemission from one group on 12 channels and photoemission from seven groups on silicon. Between channels, a change in the insulator's conduction edge over the channel's valence edge was 0.68 eV off (root mean square), where 0.5 was allowed and predicting no change gives 0.70. A change of insulator was 0.69 eV off for electrons, against 0.64, and 0.87 for holes, against 0.92. Without silica, both were about twice as far off as predicting no change. Against internal photoemission, the conduction edges of insulators other than silica lay 0.5 eV too low on silicon, on average, and 0.5 eV too high on germanium. Barriers for holes were 0.7 eV too high on average, and Al₂O₃'s and HfO₂'s on silicon 0.9 to 2.3 eV too high. Nine of the alloy channels weren't compared, SiGe among them. The channel's gap, which the barrier for electrons subtracts, is unchecked, as are the density, the permittivity and the bonds.", "properties": {}}, "caveats": ["By our own rule, a cell is partly crystallised if its cations' strongest Bragg peak is over half a perfect crystal's. Glassy ones have 0.15 to 0.4 of it, and some lie between.", "The hybrid's gaps of these glasses can miss those of real films by about 2 eV either way. Silica's is 9.9 eV against a measured 8.9 (Afanas'ev and Stesmans, 2000)."], "quench_ps": 13.8, "partly_crystallised": false, "density_g_cm3": 7.802, "optical_permittivity_zz": 3.633, "gap_ev": {"r2scan": 4.929, "hse06": 6.031, "dielectric_dependent_pbe0": 7.033, "dielectric_dependent_pbe0_with_vibrations": 6.776}, "cations": {"Hf": {"anions_around": 6.133, "median_bond_angstrom": 2.09}, "Si": {"anions_around": 4.0, "median_bond_angstrom": 1.627}}, "largest_force_left_ev_angstrom": 0.046, "structure_from_learned_potential": {"lattice_angstrom": [[11.139, 0.0, 0.0], [0.0, 11.139, 0.0], [0.0, 0.0, 11.139]], "sites_fractional": [["O", 0.7815, 0.9527, 0.2506], ["Hf", 0.1952, 0.0774, 0.8879], ["Hf", 0.1586, 0.1368, 0.182], ["O", 0.4902, 0.6724, 0.3545], ["O", 0.1086, 0.3414, 0.4555], ["O", 0.7911, 0.2147, 0.7337], ["O", 0.8877, 0.4226, 0.3193], ["Hf", 0.3431, 0.1294, 0.4494], ["O", 0.5313, 0.3684, 0.6115], ["O", 0.463, 0.5208, 0.7484], ["Hf", 0.246, 0.4615, 0.4701], ["O", 0.8224, 0.3045, 0.1238], ["O", 0.6123, 0.6058, 0.1348], ["O", 0.2887, 0.7729, 0.2733], ["O", 0.2266, 0.3487, 0.7547], ["Hf", 0.1975, 0.9485, 0.6335], ["O", 0.4874, 0.7752, 0.5707], ["O", 0.8257, 0.8796, 0.8046], ["Hf", 0.9676, 0.2665, 0.3728], ["O", 0.7845, 0.3739, 0.5807], ["O", 0.2659, 0.5724, 0.8699], ["Hf", 0.1362, 0.2474, 0.622], ["O", 0.6263, 0.1244, 0.2458], ["O", 0.8791, 0.9835, 0.4536], ["Hf", 0.9552, 0.4274, 0.1217], ["O", 0.1126, 0.1044, 0.7304], ["O", 0.177, 0.0955, 0.5174], ["O", 0.0628, 0.6591, 0.7847], ["Hf", 0.4073, 0.3297, 0.7624], ["O", 0.779, 0.2207, 0.3896], ["Hf", 0.3444, 0.7478, 0.4496], ["Si", 0.5126, 0.5155, 0.6098], ["O", 0.3356, 0.1857, 0.8545], ["O", 0.188, 0.6301, 0.4202], ["O", 0.559, 0.9216, 0.7662], ["O", 0.9249, 0.5938, 0.5231], ["O", 0.238, 0.7726, 0.6017], ["Hf", 0.6757, 0.8346, 0.8797], ["O", 0.9437, 0.7754, 0.2019], ["O", 0.5093, 0.1663, 0.0192], ["O", 0.6351, 0.5742, 0.556], ["Hf", 0.8527, 0.9221, 0.6357], ["Hf", 0.1153, 0.4848, 0.8052], ["O", 0.3482, 0.9416, 0.4783], ["O", 0.5292, 0.352, 0.1564], ["Hf", 0.631, 0.9767, 0.1349], ["Hf", 0.6903, 0.2948, 0.2384], ["O", 0.3293, 0.9982, 0.9895], ["Hf", 0.1896, 0.739, 0.8933], ["Si", 0.4481, 0.2919, 0.0487], ["O", 0.0067, 0.1126, 0.2874], ["Hf", 0.7757, 0.6883, 0.162], ["O", 0.5948, 0.9129, 0.4182], ["O", 0.3194, 0.4482, 0.3013], ["Hf", 0.7909, 0.5094, 0.4504], ["O", 0.6366, 0.4369, 0.341], ["O", 0.0893, 0.5435, 0.2066], ["O", 0.1808, 0.9024, 0.8209], ["O", 0.9935, 0.3585, 0.728], ["O", 0.3637, 0.0121, 0.6981], ["Hf", 0.4483, 0.5943, 0.9283], ["Hf", 0.5017, 0.5277, 0.2429], ["O", 0.5971, 0.6755, 0.8816], ["Hf", 0.647, 0.2234, 0.6212], ["O", 0.7009, 0.0432, 0.5933], ["Hf", 0.6322, 0.7415, 0.4597], ["O", 0.4566, 0.387, 0.9318], ["Hf", 0.2292, 0.4415, 0.1409], ["Hf", 0.1139, 0.7145, 0.2504], ["O", 0.7512, 0.6608, 0.3449], ["Hf", 0.3173, 0.8632, 0.1149], ["Hf", 0.0702, 0.6871, 0.5705], ["Hf", 0.5103, 0.9542, 0.5952], ["O", 0.5222, 0.1314, 0.5017], ["O", 0.0866, 0.4375, 0.9902], ["O", 0.0558, 0.8093, 0.4007], ["O", 0.375, 0.5433, 0.0978], ["Hf", 0.9648, 0.9311, 0.301], ["O", 0.7543, 0.7947, 0.5788], ["O", 0.148, 0.952, 0.1966], ["Hf", 0.4726, 0.0566, 0.8722], ["O", 0.1513, 0.5233, 0.6199], ["O", 0.3072, 0.1453, 0.2842], ["O", 0.0874, 0.3115, 0.2123], ["O", 0.3964, 0.5496, 0.5276], ["Hf", 0.7158, 0.0455, 0.398], ["O", 0.0973, 0.1348, 0.0152], ["O", 0.1606, 0.7511, 0.0667], ["O", 0.4826, 0.8976, 0.1692], ["O", 0.3113, 0.288, 0.5521], ["O", 0.5381, 0.1913, 0.7572], ["O", 0.368, 0.7591, 0.963], ["O", 0.8616, 0.5661, 0.0754], ["Si", 0.8828, 0.2958, 0.6592], ["O", 0.6241, 0.994, 0.959], ["O", 0.9564, 0.216, 0.558], ["O", 0.7201, 0.8235, 0.061], ["O", 0.3054, 0.2855, 0.0877], ["O", 0.0249, 0.866, 0.6271]]}, "structure_after_r2scan": {"lattice_angstrom": [[10.863, -0.255, 0.115], [-0.255, 11.593, -0.028], [0.115, -0.028, 10.983]], "sites_fractional": [["O", 0.7992, 0.9693, 0.2417], ["Hf", 0.1867, 0.0675, 0.8918], ["Hf", 0.163, 0.1508, 0.1842], ["O", 0.4789, 0.6675, 0.3571], ["O", 0.1249, 0.3326, 0.4656], ["O", 0.7827, 0.2289, 0.7322], ["O", 0.8903, 0.417, 0.321], ["Hf", 0.3475, 0.1207, 0.4526], ["O", 0.5516, 0.3639, 0.6091], ["O", 0.4771, 0.5094, 0.7521], ["Hf", 0.2389, 0.4757, 0.4703], ["O", 0.8079, 0.3082, 0.1239], ["O", 0.603, 0.6028, 0.123], ["O", 0.2818, 0.7713, 0.2609], ["O", 0.2331, 0.3596, 0.7485], ["Hf", 0.1903, 0.9447, 0.6331], ["O", 0.4789, 0.7779, 0.5657], ["O", 0.8258, 0.8956, 0.8121], ["Hf", 0.9703, 0.2698, 0.3809], ["O", 0.8133, 0.3858, 0.5738], ["O", 0.2718, 0.5806, 0.8643], ["Hf", 0.1445, 0.2339, 0.6309], ["O", 0.6296, 0.1197, 0.2441], ["O", 0.8865, 0.9795, 0.4547], ["Hf", 0.9459, 0.4289, 0.1259], ["O", 0.1034, 0.0926, 0.7341], ["O", 0.1738, 0.0852, 0.5185], ["O", 0.0612, 0.6541, 0.7876], ["Hf", 0.411, 0.3193, 0.7558], ["O", 0.7688, 0.2218, 0.4051], ["Hf", 0.3366, 0.764, 0.4381], ["Si", 0.523, 0.5019, 0.6118], ["O", 0.3245, 0.1806, 0.8458], ["O", 0.1877, 0.6339, 0.422], ["O", 0.5543, 0.9248, 0.7681], ["O", 0.9247, 0.6131, 0.5], ["O", 0.2352, 0.7768, 0.5998], ["Hf", 0.669, 0.8438, 0.881], ["O", 0.9379, 0.7784, 0.2087], ["O", 0.5058, 0.1774, 0.0093], ["O", 0.641, 0.5748, 0.5556], ["Hf", 0.8496, 0.9237, 0.6365], ["Hf", 0.1208, 0.4854, 0.8053], ["O", 0.3511, 0.9406, 0.4662], ["O", 0.523, 0.351, 0.1598], ["Hf", 0.6383, 0.9741, 0.1381], ["Hf", 0.6775, 0.2898, 0.2439], ["O", 0.3299, 0.998, 0.9822], ["Hf", 0.1927, 0.7397, 0.8927], ["Si", 0.4441, 0.2944, 0.046], ["O", 0.012, 0.1212, 0.3], ["Hf", 0.7699, 0.6875, 0.1553], ["O", 0.6093, 0.9038, 0.4129], ["O", 0.3152, 0.4515, 0.3007], ["Hf", 0.7912, 0.5108, 0.4445], ["O", 0.6342, 0.4368, 0.3408], ["O", 0.0871, 0.5411, 0.2096], ["O", 0.1759, 0.8968, 0.822], ["O", 0.0017, 0.3519, 0.7392], ["O", 0.363, 0.008, 0.6888], ["Hf", 0.453, 0.5925, 0.929], ["Hf", 0.497, 0.5247, 0.2468], ["O", 0.5989, 0.6845, 0.8742], ["Hf", 0.6531, 0.2198, 0.6059], ["O", 0.7055, 0.0405, 0.5951], ["Hf", 0.6297, 0.7373, 0.4621], ["O", 0.4522, 0.3857, 0.9308], ["Hf", 0.2231, 0.4394, 0.1387], ["Hf", 0.1032, 0.7091, 0.249], ["O", 0.7408, 0.6573, 0.3366], ["Hf", 0.3149, 0.8704, 0.1119], ["Hf", 0.067, 0.6867, 0.5845], ["Hf", 0.5146, 0.9502, 0.5928], ["O", 0.5335, 0.1179, 0.4911], ["O", 0.0854, 0.4385, 0.9923], ["O", 0.0743, 0.821, 0.3945], ["O", 0.3722, 0.54, 0.0966], ["Hf", 0.9813, 0.9364, 0.299], ["O", 0.7412, 0.7979, 0.5915], ["O", 0.1552, 0.9692, 0.1946], ["Hf", 0.4742, 0.0631, 0.8689], ["O", 0.1389, 0.5277, 0.6201], ["O", 0.3119, 0.1601, 0.2904], ["O", 0.0821, 0.3151, 0.2149], ["O", 0.402, 0.5167, 0.5321], ["Hf", 0.7247, 0.0436, 0.3955], ["O", 0.0927, 0.1328, 0.0198], ["O", 0.1473, 0.7574, 0.0647], ["O", 0.4776, 0.907, 0.1777], ["O", 0.3291, 0.2536, 0.5772], ["O", 0.5366, 0.1851, 0.744], ["O", 0.3702, 0.7595, 0.9686], ["O", 0.8612, 0.5653, 0.0815], ["Si", 0.8892, 0.3014, 0.6616], ["O", 0.6207, 0.999, 0.9643], ["O", 0.9586, 0.2136, 0.5651], ["O", 0.713, 0.8239, 0.0642], ["O", 0.2971, 0.2852, 0.0894], ["O", 0.017, 0.8559, 0.6311]]}, "run_times": ["r²SCAN and HSE06 on the channel's crystal in our DFT code (8 atoms): 44 s on 16 vCPUs (Intel Xeon).", "melt, quench and vibrations of the glass with PET-MAD, 6 runs (99 atoms): 1,576 to 2,757 s each on 4 vCPUs (AMD EPYC).", "r²SCAN relaxation of the glass in our DFT code, 6 runs (99 atoms): 158 to 299 s each on 16 vCPUs (AMD EPYC, Intel Xeon).", "levels of the glass in our DFT code, once with HSE06 and twice with dielectric-dependent PBE0, 6 runs (99 atoms): 419 to 753 s each on 16 vCPUs (AMD EPYC, Intel Xeon).", "melt and quench of the insulator on the channel with PET-MAD, 10 runs (227 atoms): 468 to 1,348 s each on 16 vCPUs (AMD EPYC, Intel Xeon).", "r²SCAN relaxation of the stack in our DFT code, 10 runs (227 atoms): 313 to 645 s each on 16 vCPUs (AMD EPYC, Intel Xeon)."]}